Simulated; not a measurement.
{"formula": "Ba3Si2As4", "space_group": "C2/c", "property": "point defect", "of": {"defect": "Ba vacancy", "site": ["Ba", "4e", 0, 0.0565, 0.25]}, "method": {"name": "HSE06 supercell at one k-point, with the atoms held where r²SCAN+rVV10 left them after a search in PBEsol, and corrected for its size", "program": "VASP 6.6.1, with our DFT code for the band gap and the permittivities, and pydefect 0.10.1 for the correction", "known_error": "This sort of defect wasn't checked systematically, but donors' levels deeper than 0.1 eV were 0.3 eV from measured ones on average, and anion vacancies' 0.5 eV."}, "notes": ["Charges from +2 to −2 were calculated, in a supercell of 54 atoms whose images lie 10.9 Å apart. There, at one mean-value k-point, away from Γ, VASP relaxed 14 defect structures with PBEsol, and then, with r²SCAN+rVV10, the best at each charge that the defect held. A relaxation stops, often at its first step in the second functional, once it is predicted to gain under 4 meV more in the first or 8 meV in the second, and that gain is counted. One that runs out of steps may have up to 50 meV left. The size correction (after Kumagai and Oba) uses a static permittivity of 16 to 21 by axis. Of three sites it is on the one that is lowest at a charge of 0, by 0.11 and 0.18 eV in PBEsol. Its other charges were started only there, and on another site its levels may differ."], "caution": "Some of these results are doubtful; see the notes after them.", "values": {"stable_charges": null, "transition_levels": null}, "structure": {"cell": {"a": 9.566, "b": 17.481, "c": 7.718, "beta": 122.58}, "sites": [["Ba", "4e", 0, 0.0565, 0.25], ["Ba", "4e", 0, 0.5659, 0.25], ["Ba", "4e", 0, 0.8097, 0.25], ["Si", "8f", 0.148, 0.3186, 0.3435], ["As", "8f", 0.2394, 0.4276, 0.2545], ["As", "8f", 0.2455, 0.198, 0.2945]], "relaxed_in": "r²SCAN+rVV10", "starting_structure": "a measured one from the Crystallography Open Database"}, "ground_state": {"method": "r²SCAN+rVV10", "program": "our DFT code", "energy_above_hull_meV_per_atom": 0, "magnetic_order": "none"}, "notes_on_the_results": {"notes": ["VASP then ran HSE06 on four of the defect's structures and on the perfect cell, with the atoms held. Those are the states that were stable in r²SCAN or might become so, and the hybrid hasn't tested any other charge. The valence-band top is the perfect cell's highest level, moved by r²SCAN's step from its k-point to the true top, and the gap of 1.3 eV is HSE06's by our DFT code.", "Its levels in HSE06 aren't settled, since not every run finished soundly.", "Counting from the valence-band top, the study from r²SCAN+rVV10's energies, in the same gap, has (+1/0) at 0.18 eV; (0/−2) unsettled at 0.44 eV. Not all of that study's levels are settled.", "These further numbers aren't settled. By HSE06's own states, at +1, 0 and −2, (+1/0) lies 0.09 eV above the valence-band top, and (0/−2) lies 0.51 eV above the valence-band top.", "The remaining notes are on the crystal's structure and ground state.", "At its size, the gap in r²SCAN+rVV10 is typically 20 to 40% too narrow, by our tests, and can be under half the real one."]}, "run_times": {"this_property": ["Our DFT code, r²SCAN single point (18 atoms, 3×3×3 k-mesh): 14 s on 4 vCPUs (AMD EPYC).", "Our DFT code, r²SCAN single point (18 atoms, 80 k-points): 10 s on 16 vCPUs (AMD EPYC).", "Our DFT code, r²SCAN single point with band energies, 4 runs (18 atoms, 3×3×3 k-mesh): from 8 s (bands at 15 k-points) to 19 s (bands at 71 k-points) on 16 vCPUs (AMD EPYC), summing to 46 s.", "Our DFT code, r²SCAN single point with band energies (18 atoms, 36 k-points, bands at 4 k-points): 11 s on 4 vCPUs (AMD EPYC 9R45).", "Our DFT code, HSE06 single point with band energies (18 atoms, 36 k-points, bands at 4 k-points): 2.5 min on 32 vCPUs (AMD EPYC).", "Our DFT code, r²SCAN DFPT Γ-point phonons, permittivity and Born charges with their ground state (18 atoms, 48 k-points, further k-points of its own for the field's response): 9 s on one H100 GPU.", "pydefect, finite-size charge corrections, 16 runs: 2 to 3 s each on 4 vCPUs (AMD EPYC), summing to 37 s.", "Its runs, timed or not, include those on the perfect crystal, and the semilocal search for the defect's structures."]}}